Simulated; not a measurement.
{"formula": "Al2Ge2O7", "space_group": "C2/m", "property": "Bader charges", "method": {"name": "r²SCAN, with Bader's analysis of the density", "program": "our DFT code", "known_error": "In our tests on over 100 crystals, our DFT code's and VASP's mean charges of an element differed by 0.01 e in the median, and by about 0.3 e at most, in perchlorates, where our DFT code's match a calculation with all the electrons."}, "notes": ["Sites are numbered by element in the order of the structure's list, and are given only where an element's atoms differ by 0.05 e or more.", "A Bader charge is not an oxidation state: in a salt it's usually smaller, and in an alloy it also counts how the atoms share the space.", "Our own script averages the atoms' charges, and gives any maximum of the density on a bond between two like atoms of a non-metal or metalloid to those atoms.", "The remaining notes are on the crystal's structure and ground state.", "The gap in r²SCAN is typically 20 to 30% too narrow, by our tests."], "structure": {"cell": {"a": 5.969, "b": 8.294, "c": 4.853, "beta": 102.15}, "sites": [["Al", "4g", 0, 0.3116, 0], ["Ge", "4i", 0.25, 0, 0.39], ["O", "2c", 0, 0, 0.5], ["O", "4i", 0.43, 0, 0.7416], ["O", "8j", 0.2336, 0.1797, 0.1958]], "relaxed_in": "r²SCAN", "starting_structure": "a calculated one from the Open Quantum Materials Database"}, "values": {"mean_charges_e": {"Al": 2.59, "Ge": 2.57, "O": -1.48}, "charges_of_unlike_sites_e": {"O1": -1.38, "O2": -1.49, "O3": -1.5}, "mean_basin_volumes_Å3": {"Al": 3.6, "Ge": 6.7, "O": 13.9}}, "ground_state": {"method": "r²SCAN", "program": "our DFT code", "energy_above_hull_meV_per_atom": 123, "magnetic_order": "none"}, "notes_on_the_results": {"notes": ["The remaining notes are on the crystal's structure and ground state.", "Another structure of this formula, a measured one (COD 1001676) in space group C2/c, lies 95 meV per atom below the crystal."]}, "run_times": {"this_property": ["Our DFT code, r²SCAN single point with Bader charges (11 atoms, 360 k-points): 15 s on 4 vCPUs (AMD EPYC)."]}}